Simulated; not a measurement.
{"formula": "CsSb4O6Br", "space_group": "P6/mmm", "property": "electric field gradients and quadrupole couplings", "method": {"name": "r²SCAN+rVV10", "program": "dft", "known_error": "In our tests on 74 crystals, 83 quadrupole couplings of various elements lay typically 10% from the measured ones, and within 25% four times in five, though small ones can be far off."}, "notes": ["The gradients are for atoms at rest. Vzz is the tensor's principal value of largest size. A coupling is the size of eQVzz/h, for the isotope's tabulated quadrupole moment Q (Stone, IAEA, INDC(NDS)-0833, 2021).", "Spin–orbit coupling is left out, which can move the gradients at and beside Sb. In our tests it moved some heavy elements' by next to nothing, and Bi's in Bi₂Se₃ by over half.", "The remaining notes are on the crystal's structure and ground state.", "The gap in r²SCAN+rVV10 is typically 20 to 30% too narrow, by our tests."], "values": {"sites": {"Cs": {"Vzz_1e21_V_per_m2": 7.11, "asymmetry": 0.0, "isotope": "133Cs", "quadrupole_coupling_size_MHz": 0.59, "highest_NQR_line_MHz": 0.126}, "Sb": {"Vzz_1e21_V_per_m2": -31.4, "asymmetry": 0.0, "isotope": "121Sb", "quadrupole_coupling_size_MHz": 412, "highest_NQR_line_MHz": 124}, "O": {"Vzz_1e21_V_per_m2": 7.79, "asymmetry": 0.79, "isotope": "17O", "quadrupole_coupling_size_MHz": 4.82, "highest_NQR_line_MHz": 1.32}, "Br": {"Vzz_1e21_V_per_m2": 0.178, "asymmetry": 0.0, "Vzz_axis": "along c", "isotope": "79Br", "quadrupole_coupling_size_MHz": 1.33, "highest_NQR_line_MHz": 0.665}}}, "structure": {"cell": {"a": 5.746, "c": 9.559}, "sites": [["Cs", "1a", 0, 0, 0], ["Sb", "4h", "1/3", "2/3", 0.2943], ["O", "6i", 0.5, 0, 0.1832], ["Br", "1b", 0, 0, 0.5]], "relaxed_in": "r²SCAN+rVV10", "starting_structure": "a calculated one, made by putting other elements into a structure from the Materials Project or the Crystallography Open Database and relaxing it with the learned potential PET-OMat"}, "ground_state": {"method": "r²SCAN+rVV10", "program": "dft", "energy_above_hull_meV_per_atom": 55, "magnetic_order": "none"}, "notes_on_the_results": {"notes": ["By Löwdin's projections, Br's p orbital along the axis of Vzz holds 1.88 electrons, and the two across it 1.87 each on average. These counts move charge from anions to cations, so they compare only between sites with like neighbours, and to about 0.03 electron. In our tests an imbalance of under 0.2 electron followed the gradient poorly."]}, "run_times": {"this_property": ["r²SCAN+rVV10 single point with electric field gradients (12 atoms, 196 k-points): 22 s on 4 vCPUs (Intel Xeon).", "r²SCAN+rVV10 single point (12 atoms, 196 k-points): 24 s on 4 vCPUs (Intel Xeon).", "Together these used 3.1 vCPU-minutes."]}}